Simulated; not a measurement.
{"material": "amorphous Si₈₀Al₂₀ oxide", "nominal_atomic_percent": {"Al": 6.9, "O": 65.52, "Si": 27.59}, "how_its_cells_were_made": "The learned potential PET-MAD-S 1.6 cooled 6 melts of about 100 atoms (starting temperature 4100 to 4400 K) at 90 to 97 K/ps, with its pressure corrected to DFT's, to 45% of their starting temperature, and then to 300 K in a few ps. VASP, in r²SCAN+rVV10 without spin, then relaxed each glass's atoms and volume at 0 K. Springs kept the hot anions from pairing. So fast a quench leaves more disorder than a real glass has, and the composition may really crystallise or unmix.", "cell": "Number 1 of 6. One cell's values scatter about the glass's.", "atoms_in_the_cell": {"Al": 6, "O": 63, "Si": 27}, "structure": {"method": "A learned potential's quench, last relaxed in r²SCAN+rVV10 by our DFT code.", "cubic_cell_side_angstrom": 11.399, "positions_angstrom": {"Al": [[1.93, 10.35, 1.03], [3.2, 2.16, 1.79], [8.61, 1.19, 2.07], [8.61, 10.13, 0.31], [5.16, 1.28, 0.15], [5.55, 1.67, 3.25]], "O": [[6.51, 3.63, 7.04], [5.03, 2.26, 1.68], [8.41, 11.19, 10.43], [0.09, 2.98, 7.99], [10.29, 3.39, 10.38], [2.25, 3.6, 1.65], [7.48, 7.43, 2.89], [1.6, 11.31, 11.0], [4.49, 2.2, 6.19], [8.67, 7.89, 5.16], [8.56, 3.91, 5.54], [4.9, 10.35, 7.4], [8.55, 2.16, 0.65], [9.94, 9.07, 0.44], [6.17, 10.25, 9.64], [9.17, 10.22, 6.55], [5.15, 7.51, 1.25], [7.14, 8.74, 7.13], [2.89, 8.91, 0.87], [4.98, 4.66, 5.12], [2.12, 1.76, 8.95], [4.92, 11.39, 3.46], [3.78, 11.32, 9.53], [6.98, 0.56, 2.54], [5.14, 8.79, 5.44], [7.45, 7.27, 0.36], [4.32, 6.96, 3.94], [8.9, 3.31, 8.14], [9.64, 6.09, 3.4], [7.57, 0.47, 8.06], [8.63, 1.34, 5.85], [6.52, 2.55, 4.57], [2.46, 4.21, 7.94], [2.64, 0.3, 2.23], [6.26, 1.41, 10.24], [8.92, 6.88, 9.8], [6.8, 10.9, 5.72], [2.97, 6.07, 6.07], [5.68, 9.16, 2.93], [4.37, 6.09, 8.34], [1.94, 2.34, 6.23], [9.42, 11.05, 1.77], [7.15, 9.61, 1.26], [3.41, 1.72, 11.32], [8.25, 4.75, 11.26], [8.14, 5.72, 7.48], [2.13, 6.87, 8.49], [3.22, 9.43, 3.69], [10.53, 5.34, 8.48], [9.97, 6.44, 0.83], [0.57, 5.55, 2.43], [2.88, 6.31, 1.72], [4.04, 8.71, 9.21], [2.8, 0.26, 5.01], [9.86, 8.74, 3.07], [10.08, 4.0, 1.6], [3.7, 2.27, 3.79], [9.68, 7.81, 7.54], [5.12, 11.08, 0.87], [3.51, 6.75, 10.78], [0.55, 10.01, 2.02], [2.69, 4.89, 3.84], [8.93, 2.22, 3.41]], "Si": [[3.55, 7.2, 9.27], [8.04, 4.17, 7.08], [8.93, 7.53, 3.61], [7.11, 0.2, 9.6], [5.99, 9.68, 6.44], [2.92, 5.71, 7.63], [5.99, 10.63, 2.14], [9.35, 6.45, 8.33], [8.28, 2.5, 4.8], [2.1, 5.04, 2.33], [10.42, 5.51, 2.08], [10.33, 3.74, 8.8], [5.56, 3.32, 5.79], [10.43, 9.66, 1.86], [3.3, 11.05, 3.6], [3.75, 5.67, 4.73], [6.66, 7.98, 1.59], [4.7, 10.14, 8.99], [3.57, 7.45, 0.83], [8.09, 0.04, 6.6], [2.61, 0.83, 10.18], [8.69, 8.65, 6.58], [9.27, 3.53, 0.26], [8.65, 6.34, 11.28], [3.16, 1.82, 5.3], [1.67, 2.8, 7.79], [4.56, 8.54, 3.99]]}}, "density": {"method": "The volume that VASP's r²SCAN+rVV10 gave after the learned potential's quench.", "known_error": "It was 4% from the measured density (root mean square) in 45 oxide glasses and dense films.", "g_per_cm3": 2.16}, "thermal_conductivity": {"method": "Calculated by the harmonic theory of Allen and Feldman, in r²SCAN+rVV10 without spin, by our plane-wave PAW DFT code. That relaxed the cell's atoms again at its volume, to 0.003 eV/Å, and found its force constants by perturbation theory, at 500 eV and Γ. They were interpolated to 4×4×4 wavevectors, with the long-ranged forces of the Born charges. A mode's diffusivity sums its couplings to the others by the heat flux, and we gave that sum's delta function a Gaussian's standard deviation of 1.6 meV, which is four spacings of the lower half of the modes. The modes have Bose–Einstein statistics, and the structure is frozen at every temperature. Anharmonicity, the long free paths of sound waves, any electrons' heat and a film's interfaces are left out.", "known_error": "It usually reads low, and it failed its check on films. For about 55 bulk oxide glasses at room temperature, it gave a median 0.8 of the measured value, and 0.65 to 1.1 for eight in ten. About a quarter of those were measured as diffusivities, which we multiplied by our own heat capacities. For 19 oxide and nitride films the median was 0.8 too, but that range was 0.5 to 1.6, and it predicted the changes between one laboratory's films no better than assuming none. In–Zn and In–Ga–Zn oxides read 0.45 to 0.75, and no oxide of Hf or Zr could be checked. Other temperatures are nearly unchecked, and the cold values can be much lower still, as Si₃N₄'s was at 100 K.", "at_300_k_w_per_m_k": 0.858, "along_x_y_and_z_at_300_k_w_per_m_k": [0.701, 0.882, 0.991], "by_temperature_w_per_m_k": {"100 K": 0.419, "150 K": 0.588, "200 K": 0.707, "250 K": 0.793, "300 K": 0.858, "400 K": 0.947, "500 K": 1.0, "600 K": 1.04}}, "dielectric_response": {"method": "Perturbation theory in r²SCAN+rVV10 by our DFT code, on a shifted 2×2×2 mesh, with the ions' part from the harmonic modes at Γ. One soft mode can dominate that part in a cell.", "known_error": "These weren't themselves checked against measurements. In 356 oxide cells both constants were a median 2% above those of a method in VASP, whose static constant erred by about 25% against measured oxides. That one was 1.6 to 1.8 times too high for five of nine films with much La or Zr, and only 0.4 to 0.6 of the four highest measured constants, those of Nb₂O₅, SrTa₂O₆, LaLuO₃ and a bismuth borate.", "electronic_dielectric_constant": 2.11, "static_dielectric_constant": 4.05, "mean_born_charges_e": {"Al": 2.58, "O": -1.59, "Si": 3.14}}, "run_times": ["r²SCAN+rVV10 relaxation, perturbation theory with a field and Allen–Feldman sums in our DFT code (96 atoms): 402 s on 16 vCPUs (AMD EPYC)."]}